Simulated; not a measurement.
{"material": "amorphous Ho₀.₉Zr₀.₁O₁.₁₃N₀.₂₈ on GaN", "family": "amorphous insulators on GaN and silicon carbide", "design": {"channel": "GaN", "host": "Ho", "guest": "Zr", "share": 0.1, "nitrogen": 0.2}, "what": "one cell of amorphous Ho₀.₉Zr₀.₁O₁.₁₃N₀.₂₈", "formula": "Ho37Zr4N11O47", "method": "Quenched from the melt with the learned potential PET-MAD, which also gave the vibrations, and relaxed with its cell in r²SCAN (our DFT code). The gap with vibrations is from one snapshot, so its difference from the gap at rest is noisy. A gap is at Γ. It passes over one filled level for every 20 anions, and up to as many empty ones that are spread over fewer than ten atoms. The optical permittivity is from r²SCAN in VASP.", "check_against_measurements": {"summary": "Barriers for holes were compared with 18 photoemission values from three groups, mostly of simple oxides on GaN. A change of insulator within one group's values was 0.63 eV off, against 1.03 eV for predicting no change, but among the metal oxides alone it was hardly better than predicting no change. Barriers for electrons failed the same check (1.6 eV off, no better than no change), and oxynitrides, the interface's own dipole and the other properties are unchecked.", "properties": {"barrier for holes": {"bar": "missed, with an error in a change of 0.63 eV, where 0.5 was allowed and predicting no change gives 1.03", "least_change_taken_as_resolved": "0.65 eV"}}, "failed": {"barrier for electrons": "an error in a change of 1.63 eV, against a bar of 0.50 and 1.60 for predicting no change"}}, "known_limit": "Against 12 measured cases on GaN and SiC, ten of this method's conduction edges were within about 0.8 eV, as often high as low. MgO's was about 3 eV too low, and that of an oxide of Al and Ti 1.5 eV too high. So a change in the barrier for electrons between insulators was no better than predicting none. Where our DFT code holds a lanthanide's 4f shell in the core, it uses pslibrary's PAW files with an added f projector. That projector was set by agreement with VASP, so a repeat in VASP isn't wholly independent.", "caveats": ["The learned potential treated Ho as Y. DFT has Ho with its 4f shell in the core, so the edges leave out any 4f levels.", "By our own rule, a cell is partly crystallised if its cations' strongest Bragg peak is over half a perfect crystal's. Glassy ones have 0.15 to 0.4 of it, and some lie between.", "The hybrid's gaps of these glasses can miss those of real films by about 2 eV either way. Silica's is 9.9 eV against a measured 8.9 (Afanas'ev and Stesmans, 2000), and MgO's barriers on GaN are 2.3 eV for holes and 0.1 for electrons, against a measured 1.2 and 2.8 (Supardan and colleagues, 2019)."], "quench_ps": 13.8, "partly_crystallised": false, "density_g_cm3": 8.137, "optical_permittivity_zz": 4.275, "gap_ev": {"r2scan": 2.915, "hse06": 3.713, "dielectric_dependent_pbe0": 4.31, "dielectric_dependent_pbe0_with_vibrations": 4.247}, "cations": {"Ho": {"anions_around": 5.838, "median_bond_angstrom": 2.279}, "Zr": {"anions_around": 5.5, "median_bond_angstrom": 2.111}}, "largest_force_left_ev_angstrom": 0.045, "structure_from_learned_potential": {"lattice_angstrom": [[11.61, 0.0, 0.0], [0.0, 11.61, 0.0], [0.0, 0.0, 11.61]], "sites_fractional": [["O", 0.994, 0.3408, 0.5264], ["Ho", 0.3368, 0.4375, 0.6793], ["N", 0.2357, 0.2961, 0.051], ["O", 0.1086, 0.6155, 0.2967], ["Ho", 0.7635, 0.6029, 0.3149], ["Ho", 0.1059, 0.4024, 0.9486], ["N", 0.7128, 0.4008, 0.0009], ["Ho", 0.6233, 0.4627, 0.6229], ["O", 0.1383, 0.8116, 0.1954], ["O", 0.5383, 0.9831, 0.3191], ["Ho", 0.5996, 0.326, 0.1524], ["O", 0.4562, 0.5133, 0.549], ["Zr", 0.6672, 0.8531, 0.3696], ["O", 0.0675, 0.8849, 0.4574], ["O", 0.8104, 0.7581, 0.4252], ["Ho", 0.4359, 0.9462, 0.4868], ["Ho", 0.9261, 0.0121, 0.5019], ["Ho", 0.1767, 0.9638, 0.3198], ["N", 0.2006, 0.5583, 0.0933], ["Ho", 0.3229, 0.62, 0.9479], ["O", 0.8972, 0.6989, 0.2048], ["O", 0.103, 0.8025, 0.7132], ["Ho", 0.8239, 0.6781, 0.5987], ["Ho", 0.8584, 0.3895, 0.1324], ["N", 0.7493, 0.1443, 0.8246], ["O", 0.2413, 0.7853, 0.9278], ["O", 0.5482, 0.7847, 0.4757], ["O", 0.2135, 0.0553, 0.1566], ["O", 0.4412, 0.4749, 0.0612], ["Ho", 0.6213, 0.021, 0.9593], ["Ho", 0.3724, 0.1522, 0.079], ["O", 0.4622, 0.7031, 0.86], ["Ho", 0.3835, 0.6752, 0.4908], ["N", 0.4081, 0.9801, 0.0128], ["N", 0.9538, 0.2285, 0.1007], ["N", 0.0341, 0.1068, 0.3453], ["O", 0.7525, 0.5223, 0.491], ["O", 0.3471, 0.5433, 0.3178], ["O", 0.4251, 0.2909, 0.2336], ["Ho", 0.7912, 0.8166, 0.0741], ["Ho", 0.8126, 0.5264, 0.8748], ["Ho", 0.4799, 0.8703, 0.1601], ["Ho", 0.6426, 0.1437, 0.4187], ["O", 0.7989, 0.1651, 0.5455], ["O", 0.6489, 0.4964, 0.2211], ["N", 0.0549, 0.1009, 0.6331], ["Ho", 0.0943, 0.4796, 0.4244], ["O", 0.2107, 0.5081, 0.8167], ["Ho", 0.8946, 0.1226, 0.9514], ["Ho", 0.1152, 0.2158, 0.1959], ["O", 0.7264, 0.6592, 0.9763], ["O", 0.3432, 0.8231, 0.6013], ["O", 0.0156, 0.2691, 0.839], ["O", 0.8422, 0.8849, 0.6404], ["O", 0.7908, 0.0167, 0.0797], ["O", 0.5892, 0.3202, 0.4727], ["O", 0.269, 0.0431, 0.4637], ["Ho", 0.1858, 0.9285, 0.6112], ["Ho", 0.6328, 0.2989, 0.8632], ["O", 0.294, 0.3103, 0.5517], ["O", 0.926, 0.6505, 0.7638], ["O", 0.548, 0.1973, 0.0122], ["Ho", 0.1438, 0.2032, 0.4895], ["O", 0.0434, 0.0075, 0.9051], ["O", 0.4014, 0.7045, 0.119], ["Ho", 0.7044, 0.0128, 0.6915], ["O", 0.7821, 0.8896, 0.8808], ["Ho", 0.3827, 0.8872, 0.8402], ["Ho", 0.1555, 0.9068, 0.0302], ["O", 0.9911, 0.7834, 0.0011], ["Zr", 0.3069, 0.4198, 0.1571], ["O", 0.606, 0.8451, 0.0255], ["O", 0.5019, 0.3867, 0.7527], ["O", 0.7696, 0.3881, 0.735], ["Ho", 0.6366, 0.7591, 0.839], ["N", 0.7418, 0.2522, 0.273], ["Ho", 0.1408, 0.1278, 0.7986], ["O", 0.9097, 0.4627, 0.3084], ["Ho", 0.9499, 0.8421, 0.8151], ["O", 0.5648, 0.936, 0.794], ["O", 0.1936, 0.3454, 0.3181], ["O", 0.6883, 0.622, 0.7185], ["O", 0.2268, 0.5616, 0.5588], ["O", 0.779, 0.9976, 0.3708], ["Ho", 0.8966, 0.2549, 0.6862], ["Ho", 0.8578, 0.108, 0.232], ["Ho", 0.4134, 0.374, 0.416], ["Ho", 0.819, 0.3514, 0.4286], ["O", 0.9951, 0.6246, 0.5215], ["Ho", 0.9949, 0.7418, 0.37], ["Zr", 0.0306, 0.6417, 0.101], ["O", 0.3299, 0.8072, 0.3414], ["N", 0.9608, 0.5106, 0.0121], ["O", 0.2765, 0.0159, 0.7546], ["Zr", 0.2679, 0.6777, 0.2323], ["Ho", 0.1012, 0.6261, 0.6873], ["O", 0.5747, 0.0415, 0.5582], ["Ho", 0.5801, 0.6088, 0.0903], ["N", 0.653, 0.755, 0.2301]]}, "structure_after_r2scan": {"lattice_angstrom": [[11.767, -0.399, -0.446], [-0.399, 11.378, -0.707], [-0.446, -0.707, 11.315]], "sites_fractional": [["O", 0.0576, 0.3387, 0.4055], ["Ho", 0.3594, 0.4786, 0.687], ["N", 0.2123, 0.2762, 0.9967], ["O", 0.118, 0.6339, 0.301], ["Ho", 0.7043, 0.5778, 0.3558], ["Ho", 0.0874, 0.4159, 0.9351], ["N", 0.6867, 0.409, 0.034], ["Ho", 0.6156, 0.4182, 0.6192], ["O", 0.1829, 0.8023, 0.1572], ["O", 0.5625, 0.984, 0.3342], ["Ho", 0.5962, 0.3056, 0.1683], ["O", 0.4846, 0.5336, 0.5543], ["Zr", 0.6832, 0.8579, 0.3939], ["O", 0.0683, 0.8803, 0.4459], ["O", 0.8005, 0.7427, 0.4677], ["Ho", 0.4434, 0.9785, 0.4849], ["Ho", 0.9491, 0.0256, 0.495], ["Ho", 0.1711, 0.9575, 0.306], ["N", 0.2017, 0.548, 0.0812], ["Ho", 0.3149, 0.622, 0.9479], ["O", 0.9258, 0.7404, 0.2189], ["O", 0.0555, 0.8137, 0.6799], ["Ho", 0.8152, 0.6519, 0.6345], ["Ho", 0.8583, 0.3991, 0.1404], ["N", 0.7214, 0.1214, 0.8465], ["O", 0.2161, 0.7585, 0.8704], ["O", 0.571, 0.8284, 0.522], ["O", 0.2082, 0.0579, 0.1454], ["O", 0.4245, 0.4727, 0.0002], ["Ho", 0.6169, 0.0168, 0.9745], ["Ho", 0.3531, 0.1256, 0.0382], ["O", 0.4344, 0.6677, 0.8101], ["Ho", 0.409, 0.7017, 0.5235], ["N", 0.4046, 0.9443, 0.0226], ["N", 0.9537, 0.2369, 0.118], ["N", 0.0486, 0.0974, 0.3341], ["O", 0.7517, 0.4957, 0.5145], ["O", 0.3448, 0.5824, 0.3639], ["O", 0.4111, 0.2763, 0.1875], ["Ho", 0.7848, 0.811, 0.1166], ["Ho", 0.8044, 0.5217, 0.8852], ["Ho", 0.4885, 0.8633, 0.1689], ["Ho", 0.6661, 0.1598, 0.4208], ["O", 0.8369, 0.2229, 0.5182], ["O", 0.5563, 0.4831, 0.2525], ["N", 0.102, 0.1121, 0.6278], ["Ho", 0.17, 0.4982, 0.4251], ["O", 0.2002, 0.4978, 0.8057], ["Ho", 0.8916, 0.1205, 0.9588], ["Ho", 0.1217, 0.2227, 0.2036], ["O", 0.7194, 0.6557, 0.9885], ["O", 0.3548, 0.8778, 0.6199], ["O", 0.9783, 0.2525, 0.8437], ["O", 0.8462, 0.0152, 0.6435], ["O", 0.8007, 0.0034, 0.0736], ["O", 0.5559, 0.3017, 0.4452], ["O", 0.2773, 0.0539, 0.4582], ["Ho", 0.1803, 0.9367, 0.6096], ["Ho", 0.6062, 0.2869, 0.8703], ["O", 0.2889, 0.3719, 0.519], ["O", 0.9359, 0.6243, 0.7793], ["O", 0.5318, 0.1813, 0.0035], ["Ho", 0.1699, 0.2088, 0.4906], ["O", 0.0284, 0.0088, 0.9061], ["O", 0.4133, 0.6859, 0.1261], ["Ho", 0.6768, 0.9673, 0.6909], ["O", 0.7681, 0.8131, 0.7616], ["Ho", 0.372, 0.8685, 0.8248], ["Ho", 0.1682, 0.9052, 0.0025], ["O", 0.9948, 0.7911, 0.0005], ["Zr", 0.309, 0.401, 0.1048], ["O", 0.6142, 0.8405, 0.0359], ["O", 0.4916, 0.3668, 0.7412], ["O", 0.7399, 0.3581, 0.7594], ["Ho", 0.6173, 0.7306, 0.8454], ["N", 0.7553, 0.2668, 0.2757], ["Ho", 0.1299, 0.1433, 0.8259], ["O", 0.8634, 0.5209, 0.3061], ["Ho", 0.9461, 0.8372, 0.823], ["O", 0.5552, 0.905, 0.8114], ["O", 0.2386, 0.3807, 0.2696], ["O", 0.686, 0.5835, 0.738], ["O", 0.2552, 0.616, 0.5917], ["O", 0.7984, 0.9886, 0.3574], ["Ho", 0.837, 0.2071, 0.7087], ["Ho", 0.8692, 0.1197, 0.2386], ["Ho", 0.4173, 0.4, 0.3804], ["Ho", 0.8873, 0.3855, 0.4374], ["O", 0.007, 0.5679, 0.5273], ["Ho", 0.9762, 0.7023, 0.3983], ["Zr", 0.037, 0.6647, 0.1112], ["O", 0.356, 0.8273, 0.348], ["N", 0.9528, 0.5135, 0.0224], ["O", 0.2564, 0.0172, 0.8459], ["Zr", 0.2812, 0.6778, 0.2384], ["Ho", 0.1115, 0.6364, 0.7061], ["O", 0.5987, 0.0843, 0.5739], ["Ho", 0.5767, 0.5731, 0.0905], ["N", 0.6566, 0.7397, 0.2498]]}, "run_times": ["r²SCAN and HSE06 on the channel's crystal in our DFT code (4 atoms): 11 s on 16 vCPUs (Intel Xeon).", "melt, quench and vibrations of the glass with PET-MAD, 6 runs (99 atoms): 1,332 to 1,578 s each on 4 vCPUs (AMD EPYC).", "r²SCAN relaxation of the glass in our DFT code, 6 runs (99 atoms): 191 to 826 s each on 16 vCPUs (Intel Xeon).", "levels of the glass in our DFT code, once with HSE06 and twice with dielectric-dependent PBE0, 6 runs (99 atoms): 366 to 598 s each on 16 vCPUs (Intel Xeon).", "melt and quench of the insulator on the channel with PET-MAD, 10 runs (282 atoms): 505 to 1,393 s each on 16 vCPUs (AMD EPYC, Intel Xeon).", "r²SCAN relaxation of the stack in our DFT code, 10 runs (372 atoms): 559 to 1,793 s each on 16 vCPUs (Intel Xeon)."]}